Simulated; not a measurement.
{"formula": "KMn5Cl12", "space_group": "P2_1/m", "property": "orbital make-up of the electronic states", "method": {"name": "r²SCAN+U+rVV10 (U = 1.7 eV on Mn), with Löwdin's projections of the states", "program": "our DFT code", "known_error": "In our tests on eleven compounds of Cr to Ni, VASP's U, which acts on other orbitals than our DFT code's, gave the d states 1 to 9 points more of the valence edge, in one made the lowest empty state another band's, and moved the d states' centre up by up to 0.4 eV and the anion's p down by up to 0.6 in the five where those were compared, while another choice of orbitals often changes a share by 10 to 60% of itself."}, "notes": ["Our DFT code projects the states on free atoms' orbitals, made orthogonal by Löwdin's method, and our own script averages over energy, so counts and shares are approximate.", "A shell's centre is the mean energy of the middle 80% of its filled states, over all its element's atoms, and its marks are the means around their 10% and 90% points. Its count includes its share of the bonds, so a formally empty shell has one too.", "Energies are from the Fermi level, and states are counted down to −12 eV, or −17 for K 3p and Cl 3p. A shell may have gaps between its marks, so its centre is a mean and needn't be a level. Weight in a distant band can pull a mark far out, and the centre too.", "The U lowers the filled states of the shell that it acts on and raises the empty ones, so these figures depend on its size.", "Densities of states are of both spins, and are converged to about 5%, except beside narrow peaks and in dips. Those at the Fermi level are averaged over about 0.1 eV, so beside a steep edge they take in its tail.", "The empty d shell of K isn't projected on, though those of Ca, Sr and Ba are. So the other atoms' figures take in part of that weight, and can read up to about a fifth higher than they would beside one of those three.", "The rest of the states lies in shells that aren't named, such as most elements' outer s, or in no orbital, as between the atoms. Most metals' empty p shells aren't projected on, so their neighbours' counts and shares take in part of that weight.", "The remaining notes are on the crystal's structure and ground state.", "r²SCAN+U+rVV10 can choose the wrong magnetic order, or give one to a crystal that really has none."], "caution": "The crystal's structure or ground state is in some doubt; see the notes after the results.", "structure": {"cell": {"a": 6.459, "b": 11.354, "c": 11.949, "beta": 100.04}, "sites": [["K", "2e", 0.2077, 0.25, 0.412], ["Mn", "2e", 0.7436, 0.25, 0.0001], ["Mn", "4f", 0.2486, 0.0833, 0.9986], ["Mn", "4f", 0.2534, 0.5838, 0.5128], ["Cl", "2e", 0.1189, 0.25, 0.1188], ["Cl", "2e", 0.3727, 0.25, 0.8823], ["Cl", "2e", 0.6195, 0.25, 0.3518], ["Cl", "2e", 0.9206, 0.25, 0.5971], ["Cl", "4f", 0.0136, 0.5299, 0.6356], ["Cl", "4f", 0.1233, 0.5848, 0.1145], ["Cl", "4f", 0.3828, 0.5825, 0.8858], ["Cl", "4f", 0.4718, 0.0827, 0.6011]], "relaxed_in": "r²SCAN+U+rVV10 (U = 1.7 eV on Mn)", "starting_structure": "a calculated one from the Alexandria database"}, "values": {"filled_shells": {"K 3p": {"electrons_per_atom": 6.0, "centre_eV": -11.94, "lower_mark_eV": -12.0, "upper_mark_eV": -11.9}, "Mn 3d": {"electrons_per_atom": 5.2, "centre_eV": -3.37, "lower_mark_eV": -4.7, "upper_mark_eV": -1.2}, "Cl 3p": {"electrons_per_atom": 5.6, "centre_eV": -2.73, "lower_mark_eV": -4.5, "upper_mark_eV": -1.1}}, "states_at_the_fermi_level_per_eV_per_atom": 0.099, "mean_states_per_eV_per_atom_in_ranges_from_the_fermi_level": {"−1.5 to 0 eV": 0.5, "−0.3 to 0 eV": 0.29, "0 to 0.3 eV": 0.18, "0 to 1.5 eV": 0.037}, "shares_at_the_fermi_level_percent": {"Cl 3p": 67, "Mn 3d": 31, "the rest": 2}, "states_at_the_fermi_level_per_eV_per_atom_of_its_element": {"Mn 3d": 0.11, "Cl 3p": 0.1}}, "ground_state": {"method": "r²SCAN+U+rVV10", "program": "our DFT code", "energy_above_hull_meV_per_atom": 47, "magnetic_order": "ferromagnetic", "kind_of_order_is_decided_in_this_method": false}, "notes_on_the_results": {"notes": ["Within 1.5 eV of the Fermi level the density of states, per eV and atom and averaged over about 0.1 eV, is highest (0.98) at the lower end of that range. Within 1.5 eV of the Fermi level it is lowest (0.000) at the upper end of that range.", "The remaining notes are on the crystal's structure and ground state.", "The crystal's relaxation began in space group C2/m with 18 atoms in the primitive cell, and didn't keep that symmetry.", "The magnetic order is undecided, since the lowest states are too close to rank with confidence.", "The electrons with a U may settle in several states, and this is the lowest that a search found in this cell.", "The ground state's Fermi level lies about 0.3 eV below a gap of about 3.3 eV, with 2 holes between them for every 36 atoms.", "The crystal comes out as a metal with its U, which suits insulators: a U favours moments, and an order of charges or orbitals that would open a gap can be missed."]}, "run_times": {"this_property": ["Our DFT code, r²SCAN+U+rVV10 single point with density of states (72 atoms, 3×3×3 k-mesh, 6×6×6 k-mesh for the density of states, spin-polarised): 36 min on 16 vCPUs (AMD EPYC)."]}}